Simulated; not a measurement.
{"reaction": "[Ga(H₂O)₆]³⁺ + C₄H₅NO₄²⁻ ⇌ [Ga(C₄H₅NO₄)(H₂O)₃]⁺ + 3 H₂O", "what": "Binding of C₄H₅NO₄²⁻, to give Ga(III) with 1 × iminodiacetate, at a net charge of +1", "ligand": {"name": "iminodiacetate", "as_a_neutral_molecule": "C₄H₇NO₄", "SMILES_without_its_movable_protons,_and_with_its_donors_numbered": "[NH:1](CC([O-:4])=[O:5])CC([O-:2])=[O:3]"}, "about": "An equilibrium in water at 25 °C and infinite dilution, of the sort that decides what wet etches, cleans and polishes dissolve and keep in solution. A complex here has one central atom, and is given in its lowest form found, with whatever number of bound waters that has. Ions and ligands are crossed to fill series, so many of these species would really precipitate, polymerise or react further, or form too slowly to be seen, and none of that is considered.", "series": ["Binding of C₄H₅NO₄²⁻, to give M(III) with 1 × iminodiacetate, at a net charge of +1", "Binding of L, with a charge of −2, to give Ga(III) with 1 × L, at a net charge of +1", "Binding of C₄H₅NO₄²⁻, to give Ga(III) with n × iminodiacetate, at a net charge of +3 − 2n"], "method": {"solvent": "There are two models of the water, both inside a continuum. The fuller one gives each solute 12 explicit outer waters, beyond any that are bound to its centre. The other has no outer waters. The continuum has no hydrogen bonds, and hydrates small or highly charged ions too weakly, so without outer waters a reaction that neutralises charge is often too favourable by many powers of ten.", "structures": "The learned potential OrbMol-v2, with a cheap continuum and corrections from DFT, searched the number of bound waters, the donors, the protons' places, the shape and the conformation. The lowest forms were then relaxed in B3LYP-D4 by PySCF, in C-PCM water with SMD's radii, with def2-SVP on H to F, def2-TZVP on heavier atoms (less the main groups' f functions), and diffuse functions on N, chalcogens and halogens. They were ranked by their free energy in ωB97M-V, the main method, less 8 kJ/mol for each bound water, which is our estimate of its gain from outer waters. The lowest was given outer waters, as were any close second and any likely form with one or two more bound waters, which may last only among outer ones. The lowest of those was then taken, by that method and the potential's vibrations, or by DFT's own where those were in doubt. It's used in every method. The model with no outer waters uses the form from which that cluster was begun, which needn't be its own lowest. Except under its clusters, a species is described below as it is with no outer waters.", "outer_waters": "The learned potential searched about 250 arrangements of the outer waters on that form, and B3LYP-D4 relaxed the whole of the likeliest cluster in which the solute keeps its protons and ligands. Its vibrations are from one-sided differences of DFT's forces, less the potential's estimate of their anharmonic error. A solute X has the chemical potential of X(H₂O)₁₂, less that of (H₂O)₁₂ at a twelfth of the liquid's concentration. One minimum so stands for the liquid's many arrangements. Bound waters may come off as it relaxes, which leaves more than 12 outer ones, and those further ones are subtracted at water's own chemical potential. The solute's conformation isn't searched again among the waters, so it may keep an inner hydrogen bond that they would really open. A free ligand, or an ion with only water's ligands, usually has the mean of two or three independent searches. Any CCSD(T) value with outer waters is ωB97M-V's, plus what CCSD(T) changes in the reaction without them, in which each proton is for this counted as H₃O⁺ less H₂O. There is none if a species has another form among the waters.", "free_energies": "All methods share the terms for nuclear motion: a rigid rotor with B3LYP-D4's unscaled harmonic vibrations, from differences of its forces, with Grimme's free-rotor entropy for modes under about 100 cm⁻¹. Small imaginary wavenumbers, which waters' nearly free turns often give, count as real. The terms include the spin's multiplicity and the symmetry number, which for a complex and its clusters is that of its donors on the nearest ideal polyhedron, halved if it's chiral and its ligand isn't. A linear complex has the whole molecule's, if that is larger. Other forms, conformers and orbital degeneracy aren't counted. Solutes are at 1 mol/L, and water is the pure liquid.", "energies": "Final energies are single points by PySCF, in the def2-TZVPD basis with density fitting, in SMD's continuum of water at 25 °C, with SMD18's radii for Br and I and at least 2 Å for each metal. Elements past Kr have def2's scalar-relativistic core potentials, and there is no other relativity, no spin–orbit coupling and no counterpoise correction. The second continuum is C-PCM, with 1.2 times the van der Waals radii (1.32 Å for H, and at least 2.4 Å for metals) and no surface tensions. The values in a vacuum are on the same structures. There most ions with two or more negative charges don't bind their last electrons, which only the basis holds in. CCSD(T) is a composite estimate of its basis limit in a vacuum, with ωB97M-V's solvation energy added: Hartree–Fock in quadruple zeta, MP2's correlation extrapolated from triple and quadruple zeta (both by PySCF), and Psi4's DLPNO-CCSD(T) less its local MP2 in triple zeta, with its normal cut-offs, but for a tight one on pairs and looser ones on triples. The bases are jun-cc-pV(n+d)Z for H, B to F and Al to Cl, cc-pwCVnZ for the d block, and aug-cc-pwCVnZ less its highest diffuse shell for the heavier p block, with core potentials from Cu on. The d block's outer cores and the heavier p block's d shells are correlated, and other cores are frozen. On 14 small reactions of ours, the local approximation was 0.014 eV (0.6% of their mean size) from canonical CCSD(T) on average, and at most 0.04 eV (3%), and bound every complex a little too weakly.", "water": "With outer waters, a water molecule's chemical potential is the step from (H₂O)₁₂ to (H₂O)₁₃, by the means of about 16 searches of each. Without them, it's that of one molecule in the continuum, at 55.34 mol/L.", "properties": "Charges, spins and Wiberg's bond orders are of ωB97M-V's orbitals in SMD, in intrinsic atomic orbitals that are built on the free atoms' Hartree–Fock orbitals. The frontier levels are that calculation's too, where the lowest empty one is often a diffuse state, and the dipole is about the centre of mass.", "tests": "Of 464 species that were searched again with twice the starts, 13 came out over 14 kJ/mol lower with outer waters, which is 2.5 powers of ten in a constant, and 13 as much higher. The largest fall was 25 kJ/mol. Of 925 searches of outer waters on ions that had several, 1 ended over 25 kJ/mol above their middle one, or the lower of two. Such a stray is left out, but wouldn't be noticed in a complex with a ligand, which nearly always has only one. In 189 reactions with no outer waters, ωB97M-V/def2-QZVPPD was 2.9 kJ/mol from the main method on average (4.2% of their free energies' mean size). In 189 reactions with no outer waters, ωB97M-V by Psi4 was 0.9 kJ/mol from the main method on average (1.3% of their free energies' mean size).", "runs": "The runs below include those on rival forms, whose warnings needn't apply to the forms that are used."}, "doubts": ["Some of these results are doubtful; see the notes after them."], "results": [{"model": "with 12 outer waters", "equation": "[Ga(H₂O)₆]³⁺ + C₄H₅NO₄²⁻ ⇌ [Ga(C₄H₅NO₄)(H₂O)₃]⁺ + 3 H₂O", "known_error": "Against 553 binding constants that were measured, or follow from measured constants, ωB97M-V's values with 12 outer waters were 2.5 powers of ten off on average (50% of their mean size), with a mean error of +1.8. The other methods' average misses were: PBE0-D3(BJ) 3.3, r²SCAN-D4 2.9, CCSD(T) 2.5 (on 131). Between like-charged cases that differ only in the ion or the ligand, the 2741 changes were off by 67% of their measured mean size, and 92% of the 1754 of a power of ten or more had the right sign. Within one oxidation state, the 2708 changes were off by 67% of their measured mean size, and 92% of the 1736 of a power of ten or more had the right sign. The check of ωB97M-V, whose marks were 2 powers of ten, 50% and 85%, was missed. For the 80 with a ligand that we class, like this one, as binding by three or more donors, the mean error was +6.2, with a standard deviation of 4.0. For the 22 with this case's charges, the mean error was +1.6, with a standard deviation of 1.7. For the 7 with this ion, the mean error was +3.3, with a standard deviation of 3.2. For the 6 with this ligand, the mean error was +4.7, with a standard deviation of 1.7.", "scatter": "Independent searches of one solute's outer waters scatter by about 6 kJ/mol, which here is a standard deviation of about 1.3 in the value.", "log₁₀ K of binding": {"ωB97M-V": 17.9, "PBE0-D3(BJ)": 20.1, "r²SCAN-D4": 18.3, "CCSD(T)": 21.9}, "agreement": "The 4 methods agree in sign, and span 4.0, or 22% of ωB97M-V's value. They share the structures and the model of the water, whose errors aren't in that spread."}, {"model": "with no outer waters", "equation": "[Ga(H₂O)₆]³⁺ + C₄H₅NO₄²⁻ ⇌ [Ga(C₄H₅NO₄)(H₂O)₃]⁺ + 3 H₂O", "known_error": "Against 553 binding constants that were measured, or follow from measured constants, ωB97M-V's values with no outer waters were 9.3 powers of ten off on average (185% of their mean size), with a mean error of +9.3. The other methods' average misses were: PBE0-D3(BJ) 10.0, r²SCAN-D4 10.1, LC-ωPBE-D3(BJ) 10.4, CCSD(T) 9.1 (on 188). Between like-charged cases that differ only in the ion or the ligand, the 2741 changes were off by 121% of their measured mean size, and 93% of the 1754 of a power of ten or more had the right sign. Within one oxidation state, the 2708 changes were off by 120% of their measured mean size, and 93% of the 1736 of a power of ten or more had the right sign. The check of ωB97M-V, whose marks were 2 powers of ten, 50% and 85%, was missed. For the 80 with a ligand that we class, like this one, as binding by three or more donors, the mean error was +16.8, with a standard deviation of 9.9. For the 22 with this case's charges, the mean error was +14.4, with a standard deviation of 6.3. For the 7 with this ion, the mean error was +16.2, with a standard deviation of 8.6. For the 6 with this ligand, the mean error was +14.2, with a standard deviation of 4.5.", "log₁₀ K of binding": {"ωB97M-V": 34.1, "PBE0-D3(BJ)": 35.0, "r²SCAN-D4": 33.8, "LC-ωPBE-D3(BJ)": 36.1, "CCSD(T)": 38.1}, "agreement": "The 5 methods agree in sign, and span 4.3, or 13% of ωB97M-V's value. They share the structures and the model of the water, whose errors aren't in that spread.", "in_another_continuum": {"ωB97M-V in C-PCM": 49.0}}], "free_energy's_parts_kJ_per_mol": {"ωB97M-V energy in a vacuum": -2358.5, "ωB97M-V SMD solvation": 2203.5, "B3LYP-D4 nuclear motion, with spin and symmetry": -39.5, "total with no outer waters": -194.5, "ωB97M-V change to the model with outer waters": 92.5, "total with 12 outer waters": -102.0}, "species": [{"species": "[Ga(H₂O)₆]³⁺", "spin": "singlet", "coordination_number": 6, "shape": "octahedral", "bonds_to_the_centre": [{"donor": "H₂O", "B3LYP-D4_lengths_Å": [1.991, 1.992, 1.993, 1.997, 1.997, 1.997], "ωB97M-V_bond_orders": [0.4, 0.4, 0.4, 0.41, 0.41, 0.41]}], "ωB97M-V_charges_e": {"Ga": 1.45, "H₂O, on average": 0.26}, "most_positive_proton": {"on": "O", "ωB97M-V_charge_e": 0.459, "B3LYP-D4_bond_length_Å": 0.974}, "ωB97M-V_levels_eV": {"highest filled": -13.334, "lowest empty": 0.024}, "ωB97M-V_dipole_D": 5.44, "ωB97M-V_SMD_solvation_energy_kJ_per_mol": -2002.0, "CCSD_T1_diagnostic": 0.0099, "B3LYP-D4_zero_point_energy_kJ_per_mol": 399.4, "symmetry_number": 24, "searched": {"relaxations by the learned potential": 264, "constitutions ranked by DFT": 7, "forms that DFT began to relax": 4}, "its_clusters_with_outer_waters": [{"hydrogen_bonds_given_to_the_outer_waters": 12, "hydrogen_bonds_taken_from_them": 1, "ωB97M-V_charge_on_them_e": 1.03, "B3LYP-D4_bonds_to_the_centre_Å": {"H₂O": [1.981, 1.985, 1.989, 1.994, 2.031, 2.034]}, "ωB97M-V_chemical_potential_less_that_with_no_outer_waters_kJ_per_mol": -91.6}, {"hydrogen_bonds_given_to_the_outer_waters": 12, "hydrogen_bonds_taken_from_them": 2, "ωB97M-V_charge_on_them_e": 1.04, "B3LYP-D4_bonds_to_the_centre_Å": {"H₂O": [1.981, 1.982, 1.991, 1.997, 2.013, 2.026]}, "ωB97M-V_chemical_potential_less_that_with_no_outer_waters_kJ_per_mol": -92.7}, {"hydrogen_bonds_given_to_the_outer_waters": 12, "hydrogen_bonds_taken_from_them": 1, "ωB97M-V_charge_on_them_e": 1.04, "B3LYP-D4_bonds_to_the_centre_Å": {"H₂O": [1.988, 1.988, 1.991, 1.993, 2.008, 2.031]}, "ωB97M-V_chemical_potential_less_that_with_no_outer_waters_kJ_per_mol": -103.5}]}, {"species": "C₄H₅NO₄²⁻", "spin": "singlet", "most_positive_proton": {"on": "N", "ωB97M-V_charge_e": 0.285, "B3LYP-D4_bond_length_Å": 1.02}, "ωB97M-V_most_negative_donor's_charge_e": -0.79, "ωB97M-V_levels_eV": {"highest filled": -8.408, "lowest empty": 1.135}, "ωB97M-V_dipole_D": 6.01, "ωB97M-V_SMD_solvation_energy_kJ_per_mol": -835.2, "CCSD_T1_diagnostic": 0.0168, "B3LYP-D4_zero_point_energy_kJ_per_mol": 255.0, "symmetry_number": 1, "searched": {"relaxations by the learned potential": 220, "constitutions ranked by DFT": 1, "forms that DFT began to relax": 4}, "its_clusters_with_outer_waters": [{"hydrogen_bonds_given_to_the_outer_waters": 0, "hydrogen_bonds_taken_from_them": 10, "ωB97M-V_charge_on_them_e": -0.75, "ωB97M-V_chemical_potential_less_that_with_no_outer_waters_kJ_per_mol": -25.4}, {"hydrogen_bonds_given_to_the_outer_waters": 0, "hydrogen_bonds_taken_from_them": 9, "ωB97M-V_charge_on_them_e": -0.73, "ωB97M-V_chemical_potential_less_that_with_no_outer_waters_kJ_per_mol": -24.5}, {"hydrogen_bonds_given_to_the_outer_waters": 0, "hydrogen_bonds_taken_from_them": 10, "ωB97M-V_charge_on_them_e": -0.74, "ωB97M-V_chemical_potential_less_that_with_no_outer_waters_kJ_per_mol": -27.9}]}, {"species": "[Ga(C₄H₅NO₄)(H₂O)₃]⁺", "spin": "singlet", "coordination_number": 6, "shape": "octahedral", "opposite_each_other": ["H₂O and amine N of C₄H₅NO₄", "H₂O and carboxyl O of C₄H₅NO₄", "H₂O and carboxyl O of C₄H₅NO₄"], "bonds_to_the_centre": [{"donor": "carboxyl O of C₄H₅NO₄", "B3LYP-D4_lengths_Å": [1.945, 1.951], "ωB97M-V_bond_orders": [0.47, 0.46]}, {"donor": "amine N of C₄H₅NO₄", "B3LYP-D4_lengths_Å": [2.073], "ωB97M-V_bond_orders": [0.39]}, {"donor": "H₂O", "B3LYP-D4_lengths_Å": [2.011, 2.041, 2.057], "ωB97M-V_bond_orders": [0.39, 0.37, 0.36]}], "ωB97M-V_charges_e": {"Ga": 1.33, "C₄H₅NO₄": -1.04, "H₂O, on average": 0.24}, "most_positive_proton": {"on": "O", "ωB97M-V_charge_e": 0.454, "B3LYP-D4_bond_length_Å": 0.974}, "ωB97M-V_levels_eV": {"highest filled": -10.355, "lowest empty": 0.359}, "ωB97M-V_dipole_D": 25.24, "ωB97M-V_SMD_solvation_energy_kJ_per_mol": -541.3, "CCSD_T1_diagnostic": 0.0145, "B3LYP-D4_zero_point_energy_kJ_per_mol": 468.2, "symmetry_number": 1, "searched": {"relaxations by the learned potential": 264, "constitutions ranked by DFT": 32, "forms that DFT began to relax": 9}, "other_forms": [{"form": "[Ga(C₄H₆NO₄)(OH)(H₂O)₃]⁺", "spin": "singlet", "shape": "octahedral", "donors": {"amine N of C₄H₆NO₄": 1, "carboxyl O of C₄H₆NO₄": 1, "H₂O": 3, "OH": 1}, "the_ligands'_movable_protons_are_on": {"carboxyl O": 1}, "free_energy_above_it_with_no_outer_waters_kJ_per_mol": {"ωB97M-V": 42.7, "PBE0-D3(BJ)": 41.3, "r²SCAN-D4": 37.0, "LC-ωPBE-D3(BJ)": 45.9}}], "B3LYP-D4_harmonic_wavenumbers_cm⁻¹": "41i 58 61 86 99 112 116 147 160 173 192 210 261 263 269 314 334 371 388 389 407 469 490 512 513 527 562 595 604 704 725 742 745 809 900 924 964 967 1018 1068 1117 1242 1300 1308 1343 1349 1373 1403 1438 1448 1589 1590 1608 1678 1688 3084 3087 3147 3150 3519 3715 3718 3720 3787 3792 3793", "B3LYP-D4_atoms_Å": "Ga 0.000 0.000 0.000; N 1.596 0.230 -1.303; C 2.245 1.513 -0.939; C 1.862 1.999 0.460; O 0.830 1.442 1.009; O 2.507 2.908 0.984; C 2.438 -0.981 -1.160; C 2.164 -1.739 0.140; O 1.065 -1.447 0.760; O 2.953 -2.605 0.518; H 1.263 0.290 -2.267; H 3.338 1.440 -1.013; H 1.908 2.288 -1.642; H 2.200 -1.671 -1.982; H 3.506 -0.734 -1.223; O -1.401 -0.176 1.432; O -0.968 -1.388 -1.140; O -1.104 1.396 -1.031; H -2.295 -0.427 1.140; H -1.504 0.598 2.013; H -0.896 -2.302 -0.813; H -1.907 -1.242 -1.352; H -1.725 1.916 -0.492; H -1.602 1.104 -1.815", "its_clusters_with_outer_waters": [{"hydrogen_bonds_given_to_the_outer_waters": 7, "hydrogen_bonds_taken_from_them": 3, "ωB97M-V_charge_on_them_e": 0.46, "B3LYP-D4_bonds_to_the_centre_Å": {"carboxyl O of C₄H₅NO₄": [1.975, 1.992], "amine N of C₄H₅NO₄": [2.087], "H₂O": [1.984, 2.005, 2.008]}, "ωB97M-V_chemical_potential_less_that_with_no_outer_waters_kJ_per_mol": -56.4}], "the_first_cluster's_B3LYP-D4_atoms_Å": "Ga 0.000 0.000 0.000; N 1.903 0.094 -0.853; C 2.624 1.188 -0.173; C 2.010 1.539 1.181; O 0.853 1.050 1.438; O 2.614 2.299 1.956; C 2.504 -1.248 -0.739; C 1.782 -2.145 0.264; O 0.677 -1.716 0.753; O 2.265 -3.260 0.526; H 1.794 0.324 -1.856; H 3.688 0.949 -0.037; H 2.562 2.095 -0.793; H 2.438 -1.752 -1.715; H 3.567 -1.194 -0.467; O -1.646 -0.058 1.144; O -0.819 -1.073 -1.455; O -0.529 1.712 -0.907; H -2.485 0.148 0.637; H -1.615 0.630 1.872; H -1.097 -1.998 -1.164; H -1.620 -0.690 -1.910; H -1.225 2.254 -0.430; H -0.790 1.667 -1.867; O -1.203 1.487 -3.490; H -1.534 2.269 -3.958; H -1.966 0.870 -3.395; O -2.395 -2.693 1.847; H -3.339 -2.666 2.060; H -2.132 -1.754 1.736; O 0.335 -5.170 -0.149; H 1.052 -4.563 0.145; H 0.713 -5.661 -0.895; O -3.093 -0.265 -2.620; H -3.405 -1.202 -2.688; H -3.497 0.110 -1.804; O -2.692 5.732 0.182; H -2.067 6.125 -0.448; H -3.566 5.996 -0.146; O -1.676 1.971 2.887; H -0.827 2.339 3.252; H -2.307 1.961 3.623; O -3.794 0.792 -0.185; H -4.662 0.709 0.238; H -3.497 1.724 -0.034; O 1.415 0.527 -3.667; H 0.501 0.887 -3.696; H 1.960 1.188 -4.119; O -1.713 -3.430 -0.702; H -2.032 -3.238 0.214; H -0.993 -4.099 -0.586; O -3.603 -2.954 -2.667; H -4.472 -3.265 -2.372; H -2.974 -3.237 -1.961; O -2.399 3.019 0.431; H -2.180 2.823 1.371; H -2.506 3.997 0.345; O 0.651 3.084 3.795; H 1.391 2.796 3.206; H 0.912 2.800 4.684"}], "notes_on_the_results": {"doubts": ["C₄H₅NO₄²⁻: In a cluster with outer waters: It has an imaginary wavenumber of 103i cm⁻¹, which was counted as real, so it may not be a minimum."]}, "run_times": ["a search by a learned potential (OrbMol-v2, with a cheap continuum), with single points by B3LYP-D4 in C-PCM water in PySCF, 2 runs (3 to 22 atoms): 18 to 231 s each on 8 vCPUs (AMD EPYC).", "relaxation of the likeliest forms by B3LYP-D4 in C-PCM water, in PySCF, 2 runs (14 to 19 atoms): 121 to 287 s each on 8 vCPUs (AMD EPYC).", "a search by a learned potential (OrbMol-v2, with a cheap continuum), with single points and forces by B3LYP-D4 in C-PCM water in PySCF (22 atoms): 124 s on 8 vCPUs (Intel Xeon).", "relaxation of the likeliest forms by B3LYP-D4 in C-PCM water, in PySCF (3 atoms): 17 s on 4 vCPUs (AMD EPYC).", "vibrations by B3LYP-D4 in C-PCM water, in PySCF, 2 runs (3 to 14 atoms): 5 to 502 s each on 4 vCPUs (AMD EPYC, Intel Xeon).", "def2-TZVPD single points in PySCF, in four functionals in SMD water, and in ωB97M-V also in C-PCM and a vacuum, 9 runs (3 to 24 atoms): 11 to 1,212 s each on 4 vCPUs (AMD EPYC, Intel Xeon).", "vibrations by B3LYP-D4 in C-PCM water, in PySCF, 3 runs (19 to 27 atoms): 291 to 1,341 s each on 16 vCPUs (AMD EPYC, Intel Xeon).", "a search of outer waters by a learned potential (OrbMol-v2, with a cheap continuum), 7 runs (50 to 60 atoms): 646 to 1,734 s each on 32 vCPUs (AMD EPYC, Intel Xeon).", "relaxation with outer waters by B3LYP-D4 in C-PCM water, in PySCF, 7 runs (50 to 60 atoms): 590 to 1,029 s each on 16 vCPUs (AMD EPYC, Intel Xeon).", "vibrations with outer waters by B3LYP-D4 in C-PCM water, in PySCF, 15 runs (50 to 60 atoms): 1,237 to 2,632 s each on 32 vCPUs (AMD EPYC, Intel Xeon).", "def2-TZVPD single points in PySCF, in three functionals in SMD water, 6 runs (50 to 55 atoms): 901 to 1,099 s each on 16 vCPUs (AMD EPYC).", "a search by a learned potential (OrbMol-v2, with a cheap continuum), with single points by B3LYP-D4 in C-PCM water in PySCF (14 atoms): 112 s on 16 vCPUs (AMD EPYC).", "a search by a learned potential (OrbMol-v2, with a cheap continuum), with single points and forces by B3LYP-D4 in C-PCM water in PySCF (30 atoms): 853 s on 16 vCPUs (Intel Xeon).", "relaxation of the likeliest forms by B3LYP-D4 in C-PCM water, in PySCF (30 atoms): 882 s on 16 vCPUs (AMD EPYC).", "def2-TZVPD single points in PySCF, in four functionals in SMD water, and in ωB97M-V also in C-PCM and a vacuum, 2 runs (27 atoms): 673 to 993 s each on 8 vCPUs (AMD EPYC).", "def2-TZVPD single points in PySCF, in three functionals in SMD water (60 atoms): 1,001 s on 32 vCPUs (AMD EPYC)."]}